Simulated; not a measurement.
{"formula": "SrBi2Al2O7", "space_group": "R32", "property": "second-order optical susceptibility", "method": {"name": "r²SCAN perturbation theory to third order, for the electrons at low frequency with the ions held", "program": "The DFT code, with our own scripts for the figures over directions", "known_error": "In our tests on 17 crystals with gaps over 1.5 eV in r²SCAN, a main entry was typically 15% from the one measured with infrared light and at worst 3 times it, in NaNO₂, and small entries were far rougher."}, "notes": ["The response has local fields but no excitons, and keeps r²SCAN's own gap, which is about 3.9 eV on its k-mesh, though a mesh can miss the band edges.", "d is half of χ⁽²⁾, in Voigt's notation with x along a and z along c. Symmetry, and Kleinman's at low frequency, gives the entries that aren't listed, and all change sign in the inverted crystal.", "A powder's d is Kurtz and Perry's root mean square over orientations, which ignores phase matching. The largest d is a size, without its sign.", "Miller's ratio is the powder's d over the cube of the mean linear susceptibility.", "The tests that give the known error had no compound of Bi.", "The values leave out spin–orbit coupling.", "The remaining notes are on the crystal's structure and ground state.", "With spin–orbit coupling a gap in r²SCAN is usually too narrow, so it needn't be nearer the real one than the gap without."], "values": {"powder_d_pm_per_V": 2.95, "largest_d_with_pump_and_harmonic_polarised_alike_pm_per_V": 4.27, "light_polarised_for_that_d": "along a", "d_pm_per_V": {"d11": 4.27}, "refractive_indices_for_light_polarised": {"across c": 1.899, "along c": 1.755}, "miller_ratio_pm_per_V": 0.205}, "structure": {"cell": {"a": 5.433, "c": 23.368}, "sites": [["Sr", "3a", 0, 0, 0], ["Bi", "6c", 0, 0, 0.2178], ["Al", "6c", 0, 0, 0.4254], ["O", "3b", 0, 0, 0.5], ["O", "18f", 0.0094, 0.3777, 0.0681]], "relaxed_in": "r²SCAN", "starting_structure": "a calculated one from the Open Quantum Materials Database"}, "ground_state": {"method": "r²SCAN", "program": "dft", "energy_above_hull_meV_per_atom": 63, "magnetic_order": "none"}, "notes_on_the_results": {"notes": ["The remaining notes are on the crystal's structure and ground state.", "Without spin–orbit coupling, a wide gap in r²SCAN of an oxide of Bi is typically within about 10% of the measured edge of absorption."]}, "run_times": {"this_property": ["r²SCAN DFPT Raman tensors and χ⁽²⁾ with their ground state (12 atoms, 3×3×3 k-mesh, 4×4×4 k-mesh for the density and further k-points of its own for the field's response): 37 s on 16 vCPUs (AMD EPYC)."]}}